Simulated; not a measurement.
{"formula": "KLiBi2F8", "space_group": "P-1", "property": "band gap", "method": {"name": "HSE06, without phonons or spin–orbit coupling, but for the values that name the coupling", "program": "dft", "known_error": "In our tests on 56 compounds of Tl, Pb or Bi, HSE06 without spin–orbit coupling missed the measured gap by 0.5 eV on average, and was usually too wide."}, "notes": ["The change that spin–orbit coupling makes to the gap is from HSE06 made self-consistent with it.", "In our tests on 16 gaps under 4 eV, HSE06 with the coupling was 0.2 eV narrower than measured on average, and it can be 1 eV narrower in an ionic crystal.", "Coordinates of k are in the reciprocal axes of the conventional cell."], "structure": {"cell": {"a": 4.094, "b": 5.831, "c": 7.724, "alpha": 96.06, "beta": 91.47, "gamma": 89.56}, "sites": [["K", "1a", 0, 0, 0], ["Li", "1b", 0, 0, 0.5], ["Bi", "2i", 0.4715, 0.4609, 0.7409], ["F", "2i", 0.0018, 0.3585, 0.2424], ["F", "2i", 0.0402, 0.1914, 0.7034], ["F", "2i", 0.4772, 0.7336, 0.5483], ["F", "2i", 0.5015, 0.7202, 0.9901]], "relaxed_in": "r²SCAN", "starting_structure": "a calculated one from the Alexandria database"}, "values": {"band_gap_eV": 5.43, "gap_type": "indirect", "valence_top_at": "zone-boundary point k = (0.5, 0.5, 0)", "conduction_bottom_at": "zone-boundary point k = (0, 0.5, 0)", "least_direct_gap_eV": 5.58, "least_direct_gap_at": "zone-boundary point k = (0, 0.5, 0)", "band_gap_with_spin_orbit_eV": 4.87, "least_direct_gap_with_spin_orbit_eV": 5.03}, "ground_state": {"method": "r²SCAN", "program": "dft", "energy_above_hull_meV_per_atom": 69, "band_gap_eV": 4.57, "band_gap_with_spin_orbit_eV": 4.01, "magnetic_order": "none"}, "run_times": {"this_property": ["HSE06 single point with band energies, 2 runs (12 atoms): 17 s (24 k-points, bands at 3 k-points) and 24 s (32 k-points, bands at 4 k-points) on 16 vCPUs (Intel Xeon).", "HSE06+SOC single point with band energies (12 atoms, 24 k-points, bands at 3 k-points): 1.7 min on 16 vCPUs (Intel Xeon).", "Together these used 38 vCPU-minutes."]}}